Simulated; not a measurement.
{"series": "Core levels after adsorption of the compounds MF3 on fluorinated monoclinic HfO₂(001), with 7.6 bridging F per nm²", "what_changes": "the central atom M", "about": "These values are gathered from the members' own records, and the series may have further members that aren't given here. A pair of members is compared in the methods that have both. The methods disagree on it if two put it in opposite orders, each by more than any stated margin, and it's otherwise too close to tell if one is within that margin. Signs are counted likewise. A percentage is null where the mean size is within the margin. Agreement between methods doesn't show that they're right.", "quantities": [{"quantity": "shift of the named atom's line from the free molecule's, in eV", "methods_and_checks": ["Plane-wave PAW DFT in VASP 6.6.1, as the difference of total energies with and without a core hole, corrected on a surface for the hole's periodic images. Each functional takes the same structure, which r²SCAN+rVV10 in our DFT code relaxed, mostly from a learned potential's proposal. Each element's binding energies are tied to one measured line, so the functionals' agreement on their size shows little, and it's their changes between members that test them. The runs have a frozen core, and on our test molecules r²SCAN's 2p shifts of Al, Si, P and S were on average 6 to 7% larger than all-electron PySCF's, by up to 0.6 eV, and some metals' were off by as large a share or more. A small shift whose initial- and final-state parts nearly cancel can be off by a larger one. A member with unlike atoms of an element gives the sort that its note names. Unless the quantity names an element, that atom can be of another element from one member to the next, as the one that binds comes first. Outside metals each face has its own zero, its vacuum level, so a change of binding energy between faces includes that of their potentials, and spectra wouldn't show it as it stands. Members can differ in their site and coverage, and their own records have the known errors."], "members": [{"member": "BF3", "note": "1s of B in BF3, bonded to 3 F, and to O of the surface; counted from free BF3's B bonded to 3 F; its sort is unchecked against measurements", "r²SCAN": -2.71, "HSE06": -2.71, "PBEsol": -2.69}, {"member": "NF3", "note": "1s of N in NF3, bonded to 3 F, and to Hf of the surface; counted from free NF3's N bonded to 3 F; its own record has a doubt; its sort is unchecked against measurements. Its energy was slow to settle, probably as electrons drifted into a level that the hole pulls down, so every functional's value may include some or all of that transfer.", "HSE06": -0.42, "PBEsol": -0.67}, {"member": "ClF3", "note": "1s of F in ClF3, bonded to Cl, and to Hf of the surface; counted from free ClF3's F bonded to Cl (the one at 692.35 eV in r²SCAN, 1.71 Å from its heavy neighbour); its own record has a doubt; its sort is unchecked against measurements. Its energy was slow to settle, probably as electrons drifted into a level that the hole pulls down, so every functional's value may include some or all of that transfer.", "HSE06": -0.66, "PBEsol": -0.85}]}, {"quantity": "F 1s binding energy from the clean face's vacuum level, in eV", "methods_and_checks": ["Plane-wave PAW DFT in VASP 6.6.1, as the difference of total energies with and without a core hole, corrected on a surface for the hole's periodic images. Each functional takes the same structure, which r²SCAN+rVV10 in our DFT code relaxed, mostly from a learned potential's proposal. Each element's binding energies are tied to one measured line, so the functionals' agreement on their size shows little, and it's their changes between members that test them. The runs have a frozen core, and on our test molecules r²SCAN's 2p shifts of Al, Si, P and S were on average 6 to 7% larger than all-electron PySCF's, by up to 0.6 eV, and some metals' were off by as large a share or more. A small shift whose initial- and final-state parts nearly cancel can be off by a larger one. A member with unlike atoms of an element gives the sort that its note names. Unless the quantity names an element, that atom can be of another element from one member to the next, as the one that binds comes first. Outside metals each face has its own zero, its vacuum level, so a change of binding energy between faces includes that of their potentials, and spectra wouldn't show it as it stands. Members can differ in their site and coverage, and their own records have the known errors."], "members": [{"member": "BF3", "note": "1s of F in BF3, bonded to B, and to Hf of the surface; its sort is unchecked against measurements", "r²SCAN": 692.08, "HSE06": 692.06, "PBEsol": 692.02}, {"member": "NF3", "note": "1s of F in NF3, bonded to N; its own record has a doubt; its sort is unchecked against measurements. Its energy was slow to settle, probably as electrons drifted into a level that the hole pulls down, so every functional's value may include some or all of that transfer.", "HSE06": 694.45, "PBEsol": 694.15}, {"member": "ClF3", "note": "1s of F in ClF3, bonded to Cl, and to Hf of the surface; its own record has a doubt; its sort is unchecked against measurements. Its energy was slow to settle, probably as electrons drifted into a level that the hole pulls down, so every functional's value may include some or all of that transfer.", "HSE06": 691.57, "PBEsol": 691.59}]}, {"quantity": "shift from the substrate's own line, of a surface atom that the species has changed, in eV", "methods_and_checks": ["Plane-wave PAW DFT in VASP 6.6.1, as the difference of total energies with and without a core hole, corrected on a surface for the hole's periodic images. Each functional takes the same structure, which r²SCAN+rVV10 in our DFT code relaxed, mostly from a learned potential's proposal. Each element's binding energies are tied to one measured line, so the functionals' agreement on their size shows little, and it's their changes between members that test them. The runs have a frozen core, and on our test molecules r²SCAN's 2p shifts of Al, Si, P and S were on average 6 to 7% larger than all-electron PySCF's, by up to 0.6 eV, and some metals' were off by as large a share or more. A small shift whose initial- and final-state parts nearly cancel can be off by a larger one. A member with unlike atoms of an element gives the sort that its note names. Unless the quantity names an element, that atom can be of another element from one member to the next, as the one that binds comes first. Outside metals each face has its own zero, its vacuum level, so a change of binding energy between faces includes that of their potentials, and spectra wouldn't show it as it stands. Members can differ in their site and coverage, and their own records have the known errors."], "members": [{"member": "BF3", "note": "4f7/2 of surface Hf bonded to 4 O and 2 F, and to F of the species; its sort is unchecked against measurements", "r²SCAN": 0.3, "HSE06": 0.31, "PBEsol": 0.29}, {"member": "NF3", "note": "4f7/2 of surface Hf bonded to 4 O and 2 F, and to N of the species; its sort is unchecked against measurements", "r²SCAN": 0.15, "HSE06": 0.17, "PBEsol": 0.15}, {"member": "ClF3", "note": "4f7/2 of surface Hf bonded to 4 O and 2 F, and to F of the species; its sort is unchecked against measurements", "r²SCAN": 0.22, "HSE06": 0.22, "PBEsol": 0.22}], "agreement": {"margin": 0.1, "all methods": {"on_each_member's_sign": {"agree": 3, "disagree": 0}, "on_each_pair's_order": {"agree": 1, "disagree": 0, "too_close_to_tell": 2}}, "HSE06 against r²SCAN": {"on_each_member's_sign": {"agree": 3, "disagree": 0}, "on_each_pair's_order": {"agree": 1, "disagree": 0, "too_close_to_tell": 2}, "mean_difference": 0.01, "mean_absolute_difference_as_percent_of_the_mean_size": 4.5, "mean_absolute_difference_in_changes_between_members_as_percent_of_their_mean_size": null}, "PBEsol against r²SCAN": {"on_each_member's_sign": {"agree": 3, "disagree": 0}, "on_each_pair's_order": {"agree": 1, "disagree": 0, "too_close_to_tell": 2}, "mean_difference": -0.00333, "mean_absolute_difference_as_percent_of_the_mean_size": 1.5, "mean_absolute_difference_in_changes_between_members_as_percent_of_their_mean_size": null}}}]}